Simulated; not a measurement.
{"material": "amorphous Sb₂₃Sn₉Te₆₈", "nominal_atomic_percent": {"Sb": 23.0, "Sn": 9.0, "Te": 68.0}, "how_its_cells_were_made": "A learned potential (a NEP) cooled 6 melts of about 101 atoms (starting temperature 1200 K) at 0.7 to 6.3 K/ps, under 0.3 GPa, and another, PET-MAD, annealed them. VASP, in r²SCAN+rVV10 without spin, then relaxed each glass's atoms and volume at 0 K. The melts were cooled under a load, which was chosen to bring six trial glasses near their measured densities. So fast a quench leaves more disorder than a real glass has, and the composition may really crystallise or unmix.", "remarks": ["Some of these results are doubtful; see the notes after them."], "cell": "Number 5 of 5. One cell's values scatter about the glass's.", "atoms_in_the_cell": {"Sb": 24, "Sn": 9, "Te": 70}, "structure": {"method": "A learned potential's quench, last relaxed in r²SCAN+rVV10 by our DFT code.", "cubic_cell_side_angstrom": 15.396, "positions_angstrom": {"Sb": [[1.27, 10.18, 2.58], [12.99, 6.59, 11.18], [15.34, 6.3, 2.29], [6.34, 0.69, 13.0], [10.89, 2.99, 11.73], [7.63, 9.83, 13.46], [7.77, 11.17, 8.88], [4.54, 14.68, 9.58], [1.96, 6.18, 5.9], [9.37, 5.45, 8.96], [4.59, 15.08, 1.79], [2.34, 0.08, 13.73], [11.74, 5.21, 0.23], [4.5, 3.56, 14.76], [3.64, 13.34, 5.18], [0.89, 3.02, 8.51], [5.38, 10.34, 1.62], [6.27, 3.23, 3.42], [5.93, 7.59, 7.37], [9.94, 9.89, 1.68], [11.86, 10.29, 13.08], [9.06, 1.42, 8.52], [12.62, 14.68, 2.59], [0.71, 11.58, 13.92]], "Sn": [[9.56, 13.69, 4.9], [7.32, 6.46, 0.67], [0.56, 10.38, 6.34], [14.68, 3.09, 4.97], [10.9, 10.22, 6.65], [9.21, 6.3, 4.22], [3.91, 9.08, 11.22], [14.89, 3.43, 13.7], [14.23, 13.83, 6.76]], "Te": [[7.69, 8.36, 3.08], [12.14, 11.79, 0.12], [7.53, 11.67, 0.3], [7.56, 7.82, 10.36], [3.0, 11.76, 0.77], [11.81, 7.17, 4.83], [5.17, 6.58, 11.19], [10.12, 14.05, 14.56], [14.69, 4.98, 7.28], [5.02, 14.02, 14.53], [7.86, 1.05, 5.95], [11.92, 2.52, 14.4], [9.78, 8.12, 14.76], [0.12, 14.01, 15.39], [11.99, 7.83, 2.16], [15.05, 8.29, 4.54], [14.3, 6.12, 14.73], [9.88, 12.78, 7.79], [12.67, 3.84, 2.65], [1.46, 8.19, 8.2], [8.86, 2.77, 14.07], [1.35, 8.69, 12.32], [2.92, 13.01, 11.31], [4.81, 5.14, 1.8], [14.84, 12.49, 4.11], [10.39, 5.81, 11.96], [3.28, 4.39, 7.83], [2.16, 2.13, 0.37], [13.49, 11.13, 7.82], [9.64, 11.7, 12.12], [11.6, 15.06, 10.8], [5.41, 11.27, 12.05], [7.07, 14.49, 10.77], [0.82, 14.43, 9.96], [5.4, 2.24, 6.98], [7.73, 5.39, 6.42], [13.66, 3.86, 10.96], [5.37, 8.33, 14.88], [1.48, 14.32, 3.56], [12.12, 7.25, 8.55], [9.09, 4.44, 2.1], [6.7, 1.47, 1.26], [13.28, 14.9, 13.36], [7.43, 3.36, 9.78], [3.27, 10.51, 4.83], [15.16, 9.98, 10.29], [4.51, 7.15, 4.88], [7.47, 9.78, 6.4], [10.69, 9.24, 9.98], [5.56, 12.65, 7.8], [13.25, 0.45, 8.77], [1.6, 12.84, 7.55], [11.98, 0.05, 5.24], [1.51, 4.47, 11.83], [11.12, 3.31, 8.04], [4.03, 1.88, 11.87], [11.46, 11.52, 4.08], [14.14, 1.65, 1.82], [14.47, 9.96, 0.22], [0.86, 1.04, 6.38], [10.05, 15.33, 1.69], [1.57, 4.28, 3.52], [3.72, 9.83, 8.48], [6.01, 13.12, 3.3], [2.93, 5.78, 13.76], [7.26, 4.96, 13.45], [13.92, 12.03, 11.86], [4.07, 1.74, 4.56], [2.12, 7.81, 1.26], [15.38, 0.87, 12.04]]}}, "density": {"method": "The volume that VASP's r²SCAN+rVV10 gave after the learned potential's quench.", "known_error": "It was about 4% under the measured density in 32 chalcogenide glasses and films.", "g_per_cm3": 5.88}, "thermal_conductivity": {"method": "Calculated by the harmonic theory of Allen and Feldman, in r²SCAN+rVV10 without spin, by our plane-wave PAW DFT code. That relaxed the cell's atoms again at its volume, to 0.003 eV/Å, and found its force constants by perturbation theory, at 300 eV and Γ. They were interpolated to 4×4×4 wavevectors. The long-ranged forces of the Born charges are left out in this cell, where the filled and empty levels at that k-point, which may be a defect's, lie within 0.5 eV, and the levels there are smeared by 0.05 eV. A mode's diffusivity sums its couplings to the others by the heat flux, and we gave that sum's delta function a Gaussian's standard deviation of 0.25 meV, which is four spacings of the lower half of the modes. The modes have Bose–Einstein statistics, and the structure is frozen at every temperature. Anharmonicity, the long free paths of sound waves, any electrons' heat and a film's interfaces are left out.", "known_error": "It usually reads low, and it failed its check on changes. For about 35 chalcogenide glasses and films at room temperature, it gave a median of about 0.75 of the measured value, and 0.6 to 1.15 for eight in ten. Most bulk selenides read about 0.7, as did Ge₂Sb₂Te₅, the best-measured film, while one laboratory's films and two Te-rich glasses mostly read high. It followed the changes among bulk Ge–Ga–Se glasses, but among like tellurides it did worse than assuming none. Other temperatures are unchecked, and many such glasses soften or crystallise below 600 K.", "at_300_k_w_per_m_k": 0.158, "along_x_y_and_z_at_300_k_w_per_m_k": [0.166, 0.146, 0.162], "by_temperature_w_per_m_k": {"100 K": 0.148, "150 K": 0.154, "200 K": 0.156, "250 K": 0.157, "300 K": 0.158, "400 K": 0.159, "500 K": 0.159, "600 K": 0.159}}, "notes_on_the_results": {"remarks": ["3 of the 6 melts showed Bragg peaks at first, and ended amorphous only when cooled again, faster.", "1 of the 6 melts ended with crystallites or stacked layers, and is left out."]}, "run_times": ["r²SCAN+rVV10 relaxation, perturbation theory and Allen–Feldman sums in our DFT code (103 atoms): 3,246 s on 16 vCPUs (AMD EPYC)."]}